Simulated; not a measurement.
{"formula": "CrFe4Al3", "space_group": "P4/mmm", "property": "plasma frequency and Fermi velocity", "method": {"name": "r²SCAN", "program": "The DFT code and BoltzTraP2 26.3.1", "known_error": "In our tests on 28 metals, its plasma frequencies missed the measured ones by 13% in the median and were mostly too high, most of all in the magnets Fe and FeSn, at 1.7 and 2.6 times the measured."}, "notes": ["BoltzTraP2 interpolated the bands from 654 irreducible k-points. The sums over the Fermi surface are at 300 K, without spin–orbit coupling. The plasma frequency is Drude's, unscreened. All electrons are taken to have one mean free path λ, which isn't calculated. Correlations that make electrons heavier are left out.", "These are the figures of the magnetic order that is given, and can change much with that order.", "The remaining notes are on the crystal's structure and ground state.", "r²SCAN puts the magnetic metals Cr, Fe and Co too low in energy beside many of their compounds, so one that has been made can seem unstable, most of all where that element is among its competing phases.", "r²SCAN can give a metal moments that are too large, or that the real one lacks, and can choose the wrong order."], "structure": {"cell": {"a": 2.935, "c": 11.323}, "sites": [["Cr", "1a", 0, 0, 0], ["Fe", "2h", 0.5, 0.5, 0.1168], ["Fe", "2h", 0.5, 0.5, 0.374], ["Al", "1b", 0, 0, 0.5], ["Al", "2g", 0, 0, 0.2498]], "relaxed_in": "r²SCAN", "starting_structure": "a calculated one from the Alexandria database"}, "values": {"plasma_frequency_eV": 2.76, "rms_fermi_velocity_1e5_m_per_s": 2.43, "resistivity_times_mean_free_path_1e-16_ohm_m2": 17.5, "lowest_plasma_frequency_eV": 1.9, "highest_plasma_frequency_eV": 3.11, "resistivity_times_mean_free_path_along_best_axis_1e-16_ohm_m2": 14.9, "resistivity_times_mean_free_path_along_worst_axis_1e-16_ohm_m2": 27.5}, "ground_state": {"method": "r²SCAN", "program": "dft", "energy_above_hull_meV_per_atom": 160, "magnetic_order": "antiferromagnetic"}, "notes_on_the_results": {"notes": ["The plasma frequency is 3.11 eV in the ab plane and 1.90 along c, with a root mean square of 2.76. On their own k-mesh, these sums have 0.60 states per eV and atom at the Fermi level.", "The resistivity times λ is 14.9 × 10⁻¹⁶ Ω m² in the ab plane and 27.5 along c, with a harmonic mean of 17.5."]}, "run_times": {"this_property": ["r²SCAN single point with band energies, 8 runs (16 atoms, 576 k-points, spin-polarised): from 22 s (bands at 50 k-points) to 49 s (bands at 320 k-points) on 16 vCPUs (AMD EPYC), summing to 5.0 min.", "BoltzTraP2, band interpolation and Boltzmann transport, 4 runs (16 atoms, 16 bands): from 6 s (270 irreducible k-points) to 9 s (654 irreducible k-points) on 4 vCPUs (AMD EPYC), summing to 29 s.", "Together these used 81 vCPU-minutes."]}}